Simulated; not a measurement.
{"formula": "CuNb2S4", "space_group": "P3m1", "property": "magnetic ground state among collinear orders", "method": {"name": "r²SCAN+rVV10", "program": "dft", "known_error": "On metals with no moment on V to Ni or in an f shell in our tests, it told rightly whether a magnet has a net moment or is an antiferromagnet in 4 of 7, gave moments to 7 of 18 that have no magnetic order, and made weak magnets' moments several times too large. Its competing phases and elements may have used one too. Put on one zero, their energies agreed within 0.13 meV per atom in nine of ten, but about one magnetic run in fifty ended in another state."}, "notes": ["The moments are spins alone, and a site's is that within a sphere whose radius is about 0.4 of its atom's shortest bond.", "A label such as Nb2 counts that element's sites, in the structure's order."], "caution": "Some of these results are doubtful; see the notes after them.", "values": {"magnetic_order": "ferromagnetic", "kind_of_order_is_decided_in_this_method": false, "net_moment_μB_per_formula_unit": 0.16, "magnetisation_T": 0.015, "site_moments_μB": {"Nb2": 0.08}, "spin_polarisation_at_fermi_level_percent": -14, "list_of_orders": [{"order": "parallel spins", "energy_meV_per_magnetic_atom": 0}, {"order": "no moments", "energy_meV_per_magnetic_atom": 2.3}]}, "structure": {"cell": {"a": 3.367, "c": 12.651}, "sites": [["Cu", "1a", 0, 0, 0], ["Nb", "1a", 0, 0, 0.2254], ["Nb", "1b", "1/3", "2/3", 0.7044], ["S", "1a", 0, 0, 0.5852], ["S", "1a", 0, 0, 0.8277], ["S", "1b", "1/3", "2/3", 0.0985], ["S", "1b", "1/3", "2/3", 0.3455]], "relaxed_in": "r²SCAN+rVV10", "starting_structure": "a calculated one from the Materials Project"}, "ground_state": {"method": "r²SCAN+rVV10", "program": "dft", "energy_above_hull_meV_per_atom": 33}, "notes_on_the_results": {"notes": ["By their coarse meshes of k-points, the list's energies can be several meV off.", "The polarisation is averaged over about 0.1 eV, and is negative since it favours the minority spin.", "The crystal lies 33 meV per atom above another structure of this formula, one from our own calculations in space group Cm.", "The magnetic order is undecided, since the lowest states are too close to rank with confidence. The values are for one of them. DFT often gives a metal weak moments that the real one lacks, so this one's may not be real.", "No state is clearly lower than this one, of those found from five collinear starts. The list's distances and energies, per magnetic atom, are from rougher runs with fewer k-points, on the structure relaxed from parallel spins. With the two compared states relaxed and with the full k-points, the best other state lies 1.7 meV per magnetic atom higher. One rougher run, whose opposed spins are slight within the atomic spheres, ended 0.4 meV per magnetic atom above parallel spins, and isn't counted among the other states. The atoms that count as magnetic here are half of the Nb."]}}